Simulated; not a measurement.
{"formula": "Y2ZnAl3", "space_group": "Fmmm", "property": "Bader charges", "method": {"name": "r²SCAN, with Bader's analysis of the density", "program": "our DFT code", "known_error": "In our tests on over 100 crystals, our DFT code's and VASP's mean charges of an element differed by 0.01 e in the median, and by about 0.3 e at most, in perchlorates, where our DFT code's match a calculation with all the electrons."}, "notes": ["A Bader charge is not an oxidation state: in a salt it's usually smaller, and in an alloy it also counts how the atoms share the space.", "Our own script averages the atoms' charges, and gives any maximum of the density on a bond between two like atoms of a non-metal or metalloid to those atoms.", "Electrons between the atoms, as in an electride, count as an atom's unless the density has a maximum there."], "values": {"mean_charges_e": {"Y": 1.49, "Zn": -1.42, "Al": -0.52}, "mean_basin_volumes_Å3": {"Y": 16.8, "Zn": 24.7, "Al": 22.3}}, "structure": {"cell": {"a": 7.197, "b": 8.962, "c": 15.513}, "sites": [["Y", "8f", 0.25, 0.25, 0.25], ["Y", "8g", 0.2492, 0, 0], ["Zn", "8i", 0, 0, 0.1669], ["Al", "8i", 0, 0, 0.3314], ["Al", "16m", 0, 0.2477, 0.0843]], "relaxed_in": "r²SCAN", "starting_structure": "a calculated one from the Alexandria database"}, "ground_state": {"method": "r²SCAN", "program": "our DFT code", "energy_above_hull_meV_per_atom": 14, "magnetic_order": "none"}, "run_times": {"this_property": ["Our DFT code, r²SCAN single point with Bader charges (12 atoms, 384 k-points): 10 s on 16 vCPUs (AMD EPYC)."]}}